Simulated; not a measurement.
{"property": "capture of carriers at a defect's level", "host": "α-Al₂O₃", "formula": "Al2O3", "space_group": "R-3c", "defect": "F on a site of O next to N on a site of O", "symbol": "F_O–N_O", "level": "(-1/-2)", "method": "Every value is calculated by DFT, and not measured, in our plane-wave PAW DFT code. Each is under its method's name: the screened hybrid HSE06; DD-r²SCAN, which is r²SCAN with a share of 1/ε∞ = 0.322 of unscreened exact exchange; the middle-range hybrid HISS; or plain r²SCAN, whose gap is too narrow. The cell has 190 sites, on r²SCAN's lattice, with one mean-value k-point and smooth cutoffs centred on 510 eV (HSE06 and HISS) and 570 eV (DD-r²SCAN and r²SCAN). Each charge's start came from a search of many sites, shapes and spins in r²SCAN and HSE06, on an earlier build. HSE06 relaxed those starts. To find two states that a downhill path joins, one charge's structure is then given the other charge and relaxed. Each method relaxed both states at those spins, and followed each along the line through the minima, with closed shells kept unpolarised. Lower electronic states were searched for at both minima's structures, and not at the other points. The points take a looser SCF tolerance than the default, which moved a test's energy by under 0.2 meV. Where the carrier leaves its orbital on the defect, the difference of the two curves is extended as a straight line. Levels have Kumagai and Oba's correction (Phys. Rev. B 89, 195205), and count from that method's own band edges. The ions beyond the cell are added, as a second vibration that a point charge displaces, to the relaxation energies, Huang–Rhys factors, light, barriers and cross-sections. Cross-sections follow Alkauskas, Yan and Van de Walle (Phys. Rev. B 90, 075202), on each method's anharmonic curves. All take HSE06's electron–phonon coupling with the bands within 26 meV of the edge, uncorrected for the cell's charge, and a point charge's Sommerfeld factor at HSE06's harmonic mean mass. That analysis is by our own code. There is no spin–orbit coupling, dispersion term, vibrational entropy or narrowing of the gap by vibrations.", "lab_check": {"result": "This kind missed most of the marks that were set before it was compared with measurements. Only its levels passed. The figures are HSE06's, mostly for Si, Ge and GaN, and no gate oxide or silicon nitride was checked.", "levels": "Passed in HSE06 and DD-r²SCAN, and missed in the other two. 55 of 57 were found, and missed by 0.13 eV on average (10% of the gap), and by up to 0.67. DD-r²SCAN's missed by 0.13, HISS's by 0.18 and r²SCAN's by 0.28. Differences within a host missed by 0.14 eV, which is 90% of their mean size, though those over 0.2 eV had the right sign in 93% of pairs. The only three in oxides (Ga₂O₃ and ZnO) were all about 0.4 eV too shallow (34 to 71% of their depth). HSE06's gaps of GaN and AlN are 8% too narrow, and the other hybrids' 5 to 16% too wide. Oxides' gaps may be further off.", "relaxation_energies": "Missed. 20 were too large by 0.17 eV on average (53% of the measured mean), as an offset and not a factor, and the other hybrids' were larger still. In GaN about 0.07 eV of that comes from how the measured ones are defined. Changes within a host were good to 28%, and those over 0.1 eV had the right sign in 96% of pairs. Ten phonon energies were 37% too low, largely as they leave out the ions beyond the cell.", "light": "Missed. All 16 energies were too low, by 0.45 eV on average (17%; DD-r²SCAN's missed by 12% and HISS's by 11%) and by up to 1.3 in ZnO, though changes over 0.2 eV within a host all had the right sign. Ten widths in GaN were within 11% on average, but their order was unreliable.", "cross_sections": "Missed badly. 30 of 44 got a value. The 16 that release under three times their relaxation energy were off by a median factor of 10, and by up to 10⁵. The other 14 were off by a median factor of about 6,000, and by up to 10¹⁰ or more, nearly all too low, as were all 7 at attractive centres.", "barriers": "Missed. The cross-sections' own had a value for only 11, which missed by 0.02 eV on average, or as much as their size. Of the 16 classical barriers on the curves, 8 were under 0.1 eV, and the rest were 0.12 to 2.3 eV. So a high barrier or a small cross-section here doesn't show that the real capture is slow."}, "known_error": "A random sample, of 69 levels of 25 defects, was repeated in HSE06 in a cell about twice as large, at one k-point. In gaps over 2 eV the levels moved by 0.3% of the gap on average, the relaxation energies by 1.5% of their mean and the barriers by 5% of theirs. In narrower gaps those were 1.3%, 7% and 27%, the last mostly in a few cases. Cross-sections typically moved under twofold, but at worst by over 10⁵ (in Ge). By the later, fuller set of those repeats, about one in nine distances between the minima, and one in seven Huang–Rhys factors, moved by 10% or more. Searching 26 crossings in all coordinates changed their barriers by about 20% of their mean, and lowered 5 by over 0.1 eV. In a small cell, VASP's HSE06 repeated 172 sums of the two relaxation energies to 0.3% of their mean in the wider gaps, and to 0.5% in the narrower. In one more it ended in another electronic state, and was 55% higher. A barrier that rests on an extended curve is rough. Searching 61 defects again, with three times the random moves, found a lower state at 7 of their 183 stable charges (4%).", "definitions": "Q is the mass-weighted distance along the straight line from the higher charge's minimum (x = 0) to the lower's (x = 1). A charge's relaxation energy is its energy at the other's structure above its own minimum. Its phonon energy is from the cell's curvature along Q about that minimum, and its Huang–Rhys factor counts the phonons in its relaxation. A barrier on the curves is the least classical energy at which the two states meet, with the carrier at its band's edge. Tunnelling or a crossing off the line can make a real activation energy far lower, and a repulsive centre's field adds to it. Marcus's is (released − λ)²/4λ, for the mean relaxation energy λ, where the two are within twofold. A capture is inverted if it releases more than the final charge's relaxation energy. Light's energies are vertical ones, between the level and that band's edge. They're given where they lie in the gap and both charges keep the carrier on the defect, and don't show that it glows. A width is at half height, for a Gaussian. It takes one vibration along the line for all those in the cell, and so is narrower than they would give wherever soft and stiff ones both take part. A cross-section is for direct capture by many phonons alone, into one final structure, and is the coefficient over √(3kT/m), with the density-of-states mass. It leaves out capture through excited or hydrogen-like states, other vibrations, Auger capture and light, so a real one can be far larger. The carrier is taken to be in its band, though many oxides trap holes by themselves. A host's atom between the sites, with an empty site beside it, has sometimes just swung aside by about 1 Å, with its bonds whole. A small v is a vacancy.", "notes_with_values_in_HSE06_unless_they_name_another_method": ["Some of these results are doubtful; see the notes after them."], "band_gap_eV": {"HSE06": 8.11, "DD-r²SCAN": 10.15, "HISS": 9.45, "r²SCAN": 7.15}, "level_above_valence_band_eV": {"HSE06": 7.13, "DD-r²SCAN": 8.44, "HISS": 7.95, "r²SCAN": 6.45}, "distance_between_the_minima_u½Å": {"HSE06": 5.12, "DD-r²SCAN": 5.18, "HISS": 5.18, "r²SCAN": 5.05}, "longest_move_of_an_atom_Å": {"HSE06": 0.74, "DD-r²SCAN": 0.75, "HISS": 0.75, "r²SCAN": 0.73}, "part_of_each_relaxation_energy_from_ions_beyond_the_cell_eV": 0.39, "states": [{"charge": -1, "net_spin_μB": 1, "structure_in_HSE06": "One N lies on a 4-fold site of O, with 4 Al at 1.82 to 1.91 Å. One F lies 0.64 Å from a 4-fold site of O, with 3 Al at 1.81 to 2.25 Å and 1 O at 2.32 Å. Those two atoms are 2.75 Å apart.", "relaxation_energy_eV": {"HSE06": 2.66, "DD-r²SCAN": 2.79, "HISS": 2.82, "r²SCAN": 2.61}, "phonon_energy_meV": {"HSE06": 40, "DD-r²SCAN": 41, "HISS": 41, "r²SCAN": 39}, "Huang_Rhys_factor": {"HSE06": 61.0, "DD-r²SCAN": 62.0, "HISS": 62.0, "r²SCAN": 60.0}}, {"charge": -2, "net_spin_μB": 0, "structure_in_HSE06": "One N lies on a 4-fold site of O, with 4 Al at 1.84 to 1.91 Å. One F lies between the sites, with 2 Al at 1.75 to 1.87 Å and 2 O at 2.25 to 2.26 Å. A 4-fold site of O is empty, 2.68 Å from the N and 1.15 Å from the F. Those two atoms are 2.92 Å apart. Of the host's other atoms, these have drawn together: Al–Al from 3.50 to 2.82 Å. Of the host's other atoms, these have drawn apart: O–Al from 1.97 to 2.58 Å and Al–O from 1.97 to 2.68 Å.", "relaxation_is_a_rough_one_from_an_extended_curve_in": "HSE06 and r²SCAN", "relaxation_energy_eV": {"HSE06": 2.01, "DD-r²SCAN": 2.23, "HISS": 2.32, "r²SCAN": 2.08}, "phonon_energy_meV": {"HSE06": 37, "DD-r²SCAN": 37, "HISS": 38, "r²SCAN": 37}, "Huang_Rhys_factor": {"HSE06": 48.0, "DD-r²SCAN": 53.0, "HISS": 55.0, "r²SCAN": 50.0}}], "electron_capture": {"reaction": "F_O–N_O(-1) + e⁻ → F_O–N_O(-2)", "centre": "repulsive", "energy_released_eV": {"HSE06": 0.98, "DD-r²SCAN": 1.71, "HISS": 1.5, "r²SCAN": 0.7}, "Marcus's_barrier_eV": {"HSE06": 0.2, "DD-r²SCAN": 0.06, "HISS": 0.11, "r²SCAN": 0.29}, "absorbed_light_that_frees_the_carrier_eV": {"HSE06": 3.64, "DD-r²SCAN": 4.5, "HISS": 4.32, "r²SCAN": 3.31}, "direct_multiphonon_cross_section_at_300_K_cm²": {"HSE06": 6.8e-20, "DD-r²SCAN": 4.1e-16, "HISS": 8.6e-18, "r²SCAN": 9.6e-22}, "its_range_among_the_hybrids_in_decades": 3.8, "in_HSE06": {"coupling_eV_per_u½Å": 0.12, "coupling_taken_at": "F_O–N_O(-2)", "Sommerfeld_factor_at_300_K": 0.011, "coefficient_at_300_K_cm³_per_s": 1.3e-12, "cross_section_cm²": {"150 K": 1.6e-23, "450 K": 2.6e-18}, "its_activation_energy_near_300_K_eV": 0.26}}, "hole_capture": {"reaction": "F_O–N_O(-2) + h⁺ → F_O–N_O(-1)", "centre": "attractive", "energy_released_eV": {"HSE06": 7.13, "DD-r²SCAN": 8.44, "HISS": 7.95, "r²SCAN": 6.45}, "barrier_on_the_curves_eV": {"HSE06": "over 2.5", "DD-r²SCAN": "over 2.5", "HISS": "over 2.5", "r²SCAN": "over 2.5"}, "Marcus's_barrier_eV": {"HSE06": 2.46, "DD-r²SCAN": "over 2.5", "HISS": "over 2.5", "r²SCAN": 1.79}, "emitted_light_eV": {"HSE06": 4.47, "DD-r²SCAN": 5.65, "HISS": 5.13, "r²SCAN": 3.84}, "its_width_at_0_K_eV": {"HSE06": 0.71, "DD-r²SCAN": 0.72, "HISS": 0.72, "r²SCAN": 0.71}, "doubts_on_the_cross_section": "An attractive centre often captures much faster through its hydrogen-like states.", "direct_multiphonon_cross_section_at_300_K_cm²": {"HSE06": "under 1e-24", "DD-r²SCAN": "under 1e-24", "HISS": "under 1e-24", "r²SCAN": "under 1e-24"}, "in_HSE06": {"coupling_eV_per_u½Å": 0.0067, "coupling_taken_at": "F_O–N_O(-2)", "Sommerfeld_factor_at_300_K": 31.0}}, "agreement_between_methods": {"the_level_lies": {"in the gap's upper half": "HSE06, DD-r²SCAN, HISS and r²SCAN"}, "the_lower_barrier_on_the_curves_is": {"the electron's": "HSE06, DD-r²SCAN, HISS and r²SCAN"}, "the_electron's_capture_is": {"not inverted": "HSE06, DD-r²SCAN, HISS and r²SCAN"}, "the_hole's_capture_is": {"inverted": "HSE06, DD-r²SCAN, HISS and r²SCAN"}, "range_of_λ_among_the_hybrids_as_percent_of_its_mean": 9}, "atoms_in_HSE06": {"orbital_that_takes_the_carrier": "By Löwdin's projections at x = 0.43 and one k-point, which can make like atoms differ, it has 27% on Al7 (mostly p), 14% on Al1 (mostly p), 12% on Al6 (mostly p), 7% on F1 (mostly p) and 7% on O3 (mostly p), and 5% on the half of the atoms that is furthest from the defect.", "bonds_and_near_distances_that_change_most_Å_from_-1_to_-2": ["Al1–O4 1.888 → 2.678", "O1–Al1 2.015 → 2.579", "Al1–O2 1.956 → 2.179", "Al8–O4 1.997 → 1.879", "O5–Al7 1.825 → 1.919", "Al9–O6 1.948 → 2.041"], "columns": "atom | place at x = 0, in Å from the defect's middle | move to x = 1, in Å | moments at x = 0 and 1, in μB", "nearest_atoms": ["N1 | 0.56 -0.03 -1.25 | -0.01 -0.01 0.03 | 0.01 0.00", "F1 | -0.56 0.03 1.25 | 0.20 0.49 0.24 | 0.12 0.00", "Al1 | -0.06 -1.61 1.82 | -0.36 0.29 -0.58 | 0.03 0.00", "Al2 | -0.14 -1.51 -2.05 | -0.01 -0.01 -0.02 | 0.01 0.00", "Al3 | 2.21 -0.17 -0.46 | 0.01 0.02 0.01 | 0.00 0.00", "Al4 | -0.04 1.24 -0.02 | 0.04 0.08 0.00 | 0.04 0.00", "Al5 | -0.14 1.15 -2.57 | 0.00 -0.01 0.01 | 0.00 0.00", "Al6 | -2.60 -0.20 2.18 | 0.01 -0.03 0.02 | 0.12 0.00", "O1 | 0.67 -0.33 3.19 | 0.07 0.06 0.10 | 0.00 0.00", "O2 | -1.59 -1.53 3.04 | -0.02 0.00 0.01 | 0.01 0.00", "Al7 | -2.55 -0.15 -0.51 | 0.10 -0.08 0.12 | 0.27 0.00", "O3 | -3.35 -1.50 0.93 | -0.07 -0.03 -0.04 | 0.09 0.00", "Al8 | -0.13 -1.54 4.43 | 0.03 -0.02 -0.14 | 0.00 0.00", "O4 | 0.59 -2.84 3.10 | 0.02 -0.04 0.06 | 0.00 0.00", "O5 | -4.21 -0.06 -1.27 | 0.05 -0.01 0.02 | 0.00 0.00", "Al9 | -0.14 -4.32 2.23 | 0.02 0.09 0.02 | 0.00 0.00", "O6 | -0.87 -5.55 0.91 | 0.00 -0.02 -0.01 | 0.00 0.00"]}, "curves_in_HSE06": {"columns": "x | Q in u½Å | the cell's energy in eV above its own minimum, of F_O–N_O(-1) | of F_O–N_O(-2). Brackets mark a point that the curve leaves out, as one charge's electrons are changing their state there or before it, and a dash one that wasn't obtained.", "points": ["-0.54 | -2.74 | 2.664 | (4.439)", "-0.42 | -2.17 | 1.452 | (3.236)", "-0.30 | -1.56 | 0.640 | (2.414)", "-0.20 | -1.02 | 0.238 | (1.975)", "0.00 | 0.00 | 0.000 | (1.552)", "0.14 | 0.73 | 0.080 | 1.365", "0.29 | 1.46 | 0.268 | 1.153", "0.43 | 2.19 | 0.518 | 0.881", "0.57 | 2.92 | 0.822 | 0.575", "0.71 | 3.65 | 1.197 | 0.289", "0.86 | 4.39 | 1.669 | 0.080", "1.00 | 5.12 | 2.265 | 0.000", "1.19 | 6.11 | 3.312 | 0.174", "1.35 | 6.93 | 4.414 | 0.621", "1.52 | 7.79 | 5.811 | 1.420", "1.69 | 8.64 | 7.528 | 2.627"]}, "host_crystal": {"primitive_cell_Å": ["-4.7596 0.0000 0.0000", "2.3798 -4.1219 0.0000", "-2.3798 1.3740 4.3321"], "supercell_matrix": [[-2, -3, -1], [0, 2, -1], [3, 0, -1]], "nearest_image_Å": 12.7, "means_over_directions_in_r²SCAN": {"optical_permittivity": 3.1, "static_permittivity": 10.1, "mean_longitudinal_optical_phonon_meV": 108}, "masses_of_one_band_and_valley_in_HSE06": {"electron": {"density_of_states": 0.38, "harmonic_mean": 0.38}, "hole": {"density_of_states": 2.1, "harmonic_mean": 0.9}}}, "notes_on_the_results": {"notes_with_values_in_HSE06_unless_they_name_another_method": ["This F_O–N_O(-1) lies 0.10 eV above the lowest that was found at that charge, and so is metastable. The level between the two charges' lowest states is at 7.23 eV from the valence band's edge.", "F_O–N_O(-1) is never the lowest charge (a negative U), by at least 0.68 eV: 0 and -2 are equal at 7.91 eV from the valence band's edge.", "In F_O–N_O(-2), F has left its site.", "In the search for starts this pair at -2 lay above its separated parts at every Fermi level, so there it isn't bound, and would last only while they can't move.", "In HSE06, DD-r²SCAN, HISS and r²SCAN an atom moves by over 0.6 Å, so one straight vibration describes the change only roughly."]}, "run_times": ["HSE06 relaxation and search for lower electronic states in our DFT code, 4 runs (190 atoms): 21 to 31 s each on one H100.", "HSE06 in our DFT code: both charges' relaxations, the points of both curves, and the searches for lower electronic states (190 atoms): 181 s on one H100.", "HSE06 relaxation of the perfect supercell, and band edges in the primitive cell, in our DFT code (190 atoms): 22 s on one H200.", "HSE06 electron–phonon couplings with the band edges in our DFT code (190 atoms): 109 s on one H100.", "DD-r²SCAN in our DFT code: both charges' relaxations, the points of both curves, and the searches for lower electronic states (190 atoms): 323 s on one H100.", "DD-r²SCAN relaxation of the perfect supercell, and band edges in the primitive cell, in our DFT code (190 atoms): 15 s on one H100.", "HISS in our DFT code: both charges' relaxations, the points of both curves, and the searches for lower electronic states (190 atoms): 244 s on one H100.", "HISS relaxation of the perfect supercell, and band edges in the primitive cell, in our DFT code (190 atoms): 28 s on one H200.", "r²SCAN in our DFT code: both charges' relaxations, the points of both curves, and the searches for lower electronic states (190 atoms): 708 s on 32 vCPUs (Intel Xeon 6975P-C).", "r²SCAN relaxation of the perfect supercell, and band edges in the primitive cell, in our DFT code (190 atoms): 20 s on 32 vCPUs (Intel Xeon)."]}